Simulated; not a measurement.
{"series": "Hf0.5Zr0.5O2 with n Ce on cation sites, in a cell of 32 formula units, as a (001) film at -2% strain", "what_changes": "the number n", "about": "These values are gathered from the members' own records, and the series may have further members that aren't given here. A pair of members is compared in the methods that have both. The methods disagree on it if two put it in opposite orders, each by more than any stated margin, and it's otherwise too close to tell if one is within that margin. Signs are counted likewise. A percentage is null where the mean size is within the margin. Agreement between methods doesn't show that they're right.", "quantities": [{"quantity": "the monoclinic (P2₁/c) phase's energy over that of the polar phase in the film's named orientation, in meV per formula unit", "methods_and_checks": ["DFT, from structures that the learned potential PET-MAD proposed. Each semilocal functional has its own relaxations, and any other method is a single point on those of r²SCAN+rVV10. A film is a bulk cell, strained from its own composition's stress-free polar phase. This phase takes its lowest orientation on that plane in r²SCAN+rVV10, while the polar one that it's set against isn't turned. The other methods mostly keep that orientation, which needn't be their lowest. The nearest checks against measurements follow, for r²SCAN+rVV10. The tetragonal phase's energy over the monoclinic's at 0 K, against the heats of that change in hot HfO2 and ZrO2: 28% too high on 2 values (mark 30%); the change is 98% off. This missed our marks. Whether the dopants with which one lab found a high remanent polarisation (Y, La, Sr, Ba, Nd, Sm and Er) favour polar over monoclinic HfO2, at 6.25%, more than those with a low one (Al, Ga, In, Mg, Co and Ni): 42 of 42 pairs go the right way. This met our marks. The order within either group wasn't tested. Which way HfO2's phases move with more Y, Sr, Ba, Mg or Ce, against experiment: 5 of 6 go the right way. This met our marks. The wrong one is Mg's."], "members": [{"member": "n = 0 (Hf16Zr16O64)", "r²SCAN+rVV10": -31.1, "r²SCAN": -46.6, "PBEsol": -46.8, "LDA": -34.3, "HSE06": -52.9}, {"member": "n = 2 (Hf15Zr15Ce2O64)", "r²SCAN+rVV10": -14.2, "r²SCAN": -30.4, "PBEsol": -30.3, "LDA": -16.1, "HSE06": -38.2}, {"member": "n = 4 (Hf14Zr14Ce4O64)", "note": "Its own record lists a doubt. The cell that is listed as the monoclinic phase is strongly distorted, and lies 41% of the way to the tetragonal phase.", "r²SCAN": -18.4, "PBEsol": -15.6, "LDA": -3.5, "HSE06": -32.1}]}, {"quantity": "the tetragonal (P4₂/nmc) phase's energy over that of the polar phase in the film's named orientation, in meV per formula unit", "methods_and_checks": ["DFT, from structures that the learned potential PET-MAD proposed. Each semilocal functional has its own relaxations, and any other method is a single point on those of r²SCAN+rVV10. A film is a bulk cell, strained from its own composition's stress-free polar phase. This phase takes its lowest orientation on that plane in r²SCAN+rVV10, while the polar one that it's set against isn't turned. The other methods mostly keep that orientation, which needn't be their lowest. The nearest checks against measurements follow, for r²SCAN+rVV10. The tetragonal phase's energy over the monoclinic's at 0 K, against the heats of that change in hot HfO2 and ZrO2: 28% too high on 2 values (mark 30%); the change is 98% off. This missed our marks. Whether the dopants with which one lab found a high remanent polarisation (Y, La, Sr, Ba, Nd, Sm and Er) favour polar over monoclinic HfO2, at 6.25%, more than those with a low one (Al, Ga, In, Mg, Co and Ni): 42 of 42 pairs go the right way. This met our marks. The order within either group wasn't tested. Which way HfO2's phases move with more Y, Sr, Ba, Mg or Ce, against experiment: 5 of 6 go the right way. This met our marks. The wrong one is Mg's."], "members": [{"member": "n = 0 (Hf16Zr16O64)", "r²SCAN+rVV10": 46.1, "r²SCAN": 49.9, "PBEsol": 42.4, "LDA": 29.5, "HSE06": 43.1}, {"member": "n = 2 (Hf15Zr15Ce2O64)", "r²SCAN+rVV10": 33.1, "r²SCAN": 38.5, "PBEsol": 26.8, "LDA": 9.1, "HSE06": 32.5}, {"member": "n = 4 (Hf14Zr14Ce4O64)", "note": "Its own record lists a doubt. Of the Hf and Zr that could have eight bonds in the tetragonal cell, fewer keep them in r²SCAN (21%) than in r²SCAN+rVV10 (100%). So that cell has distorted there, and part of the difference between the functionals is one of structure.", "r²SCAN+rVV10": 16.3, "PBEsol": 10.6, "LDA": -6.6, "HSE06": 16.9}]}, {"quantity": "the best-oriented polar phase's energy over that of the polar phase in the film's named orientation, in meV per formula unit", "methods_and_checks": ["DFT, from structures that the learned potential PET-MAD proposed. Each semilocal functional has its own relaxations, and any other method is a single point on those of r²SCAN+rVV10. A film is a bulk cell, strained from its own composition's stress-free polar phase. This phase takes its lowest orientation on that plane in r²SCAN+rVV10, while the polar one that it's set against isn't turned. The other methods mostly keep that orientation, which needn't be their lowest. The nearest checks against measurements follow, for r²SCAN+rVV10. The tetragonal phase's energy over the monoclinic's at 0 K, against the heats of that change in hot HfO2 and ZrO2: 28% too high on 2 values (mark 30%); the change is 98% off. This missed our marks. Whether the dopants with which one lab found a high remanent polarisation (Y, La, Sr, Ba, Nd, Sm and Er) favour polar over monoclinic HfO2, at 6.25%, more than those with a low one (Al, Ga, In, Mg, Co and Ni): 42 of 42 pairs go the right way. This met our marks. The order within either group wasn't tested. Which way HfO2's phases move with more Y, Sr, Ba, Mg or Ce, against experiment: 5 of 6 go the right way. This met our marks. The wrong one is Mg's."], "members": [{"member": "n = 0 (Hf16Zr16O64)", "r²SCAN+rVV10": -23.7, "r²SCAN": -22.2, "PBEsol": -22.6, "LDA": -24.2, "HSE06": -27.1}, {"member": "n = 2 (Hf15Zr15Ce2O64)", "r²SCAN+rVV10": -23.8, "r²SCAN": -22.7, "PBEsol": -22.9, "LDA": -24.4, "HSE06": -26.3}, {"member": "n = 4 (Hf14Zr14Ce4O64)", "r²SCAN+rVV10": -24.1, "r²SCAN": -23.0, "PBEsol": -23.1, "LDA": -24.4, "HSE06": -26.0}], "agreement": {"margin": 2.0, "all methods": {"on_each_member's_sign": {"agree": 3, "disagree": 0}, "on_each_pair's_order": {"agree": 0, "disagree": 0, "too_close_to_tell": 3}}, "r²SCAN against r²SCAN+rVV10": {"on_each_member's_sign": {"agree": 3, "disagree": 0}, "on_each_pair's_order": {"agree": 0, "disagree": 0, "too_close_to_tell": 3}, "mean_difference": 1.23, "mean_absolute_difference_as_percent_of_the_mean_size": 5.2, "mean_absolute_difference_in_changes_between_members_as_percent_of_their_mean_size": null}, "PBEsol against r²SCAN+rVV10": {"on_each_member's_sign": {"agree": 3, "disagree": 0}, "on_each_pair's_order": {"agree": 0, "disagree": 0, "too_close_to_tell": 3}, "mean_difference": 1.0, "mean_absolute_difference_as_percent_of_the_mean_size": 4.2, "mean_absolute_difference_in_changes_between_members_as_percent_of_their_mean_size": null}, "LDA against r²SCAN+rVV10": {"on_each_member's_sign": {"agree": 3, "disagree": 0}, "on_each_pair's_order": {"agree": 0, "disagree": 0, "too_close_to_tell": 3}, "mean_difference": -0.467, "mean_absolute_difference_as_percent_of_the_mean_size": 2.0, "mean_absolute_difference_in_changes_between_members_as_percent_of_their_mean_size": null}, "HSE06 against r²SCAN+rVV10": {"on_each_member's_sign": {"agree": 3, "disagree": 0}, "on_each_pair's_order": {"agree": 0, "disagree": 0, "too_close_to_tell": 3}, "mean_difference": -2.6, "mean_absolute_difference_as_percent_of_the_mean_size": 10.9, "mean_absolute_difference_in_changes_between_members_as_percent_of_their_mean_size": null}}}, {"quantity": "the polar phase's gap, in eV", "methods_and_checks": ["DFT, from structures that the learned potential PET-MAD proposed. Each semilocal functional has its own relaxations, and any other method is a single point on those of r²SCAN+rVV10. A film is a bulk cell, strained from its own composition's stress-free polar phase. The gap counts a defect's level. The nearest checks against measurements follow. The HSE06 gap, against a film of Hf0.5Zr0.5O2: 6% too high on 1 value (mark 10%). This met our marks."], "members": [{"member": "n = 0 (Hf16Zr16O64)", "r²SCAN+rVV10": 4.58, "r²SCAN": 4.58, "PBEsol": 4.02, "LDA": 4.03, "HSE06": 5.72}, {"member": "n = 2 (Hf15Zr15Ce2O64)", "r²SCAN+rVV10": 2.48, "r²SCAN": 2.43, "PBEsol": 2.18, "LDA": 2.23, "HSE06": 4.13}, {"member": "n = 4 (Hf14Zr14Ce4O64)", "r²SCAN+rVV10": 2.4, "r²SCAN": 2.35, "PBEsol": 2.11, "LDA": 2.16, "HSE06": 4.0}], "agreement": {"margin": 0.03, "all methods": {"on_each_member's_sign": {"agree": 3, "disagree": 0}, "on_each_pair's_order": {"agree": 3, "disagree": 0}}, "r²SCAN against r²SCAN+rVV10": {"on_each_member's_sign": {"agree": 3, "disagree": 0}, "on_each_pair's_order": {"agree": 3, "disagree": 0}, "mean_difference": -0.0333, "mean_absolute_difference_as_percent_of_the_mean_size": 1.1, "mean_absolute_difference_in_changes_between_members_as_percent_of_their_mean_size": 2.3}, "PBEsol against r²SCAN+rVV10": {"on_each_member's_sign": {"agree": 3, "disagree": 0}, "on_each_pair's_order": {"agree": 3, "disagree": 0}, "mean_difference": -0.383, "mean_absolute_difference_as_percent_of_the_mean_size": 12.2, "mean_absolute_difference_in_changes_between_members_as_percent_of_their_mean_size": 12.4}, "LDA against r²SCAN+rVV10": {"on_each_member's_sign": {"agree": 3, "disagree": 0}, "on_each_pair's_order": {"agree": 3, "disagree": 0}, "mean_difference": -0.347, "mean_absolute_difference_as_percent_of_the_mean_size": 11.0, "mean_absolute_difference_in_changes_between_members_as_percent_of_their_mean_size": 14.2}, "HSE06 against r²SCAN+rVV10": {"on_each_member's_sign": {"agree": 3, "disagree": 0}, "on_each_pair's_order": {"agree": 3, "disagree": 0}, "mean_difference": 1.46, "mean_absolute_difference_as_percent_of_the_mean_size": 46.4, "mean_absolute_difference_in_changes_between_members_as_percent_of_their_mean_size": 23.4}}}, {"quantity": "the barrier to uniform reversal by the tetragonal structure, in meV per formula unit", "methods_and_checks": ["DFT, from structures that the learned potential PET-MAD proposed. Each semilocal functional has its own relaxations, and any other method is a single point on those of r²SCAN+rVV10. A film is a bulk cell, strained from its own composition's stress-free polar phase. A barrier is its top over the starting state, so it leaves out the larger climb from any lower structure on the way. Barriers have no measured values. The nearest checks against measurements follow, for r²SCAN+rVV10. The steepest slope of a uniform reversal's energy against its polarisation, on the route where it's least, against the coercive fields along c of (111) HfO2 films with Ce, Y or Zr: 7.7 times as large on 5 values (mark 50%). This missed our marks. Films switch by nuclei and moving walls."], "members": [{"member": "n = 0 (Hf16Zr16O64)", "r²SCAN+rVV10": 66.3, "r²SCAN": 65.6, "PBEsol": 61.2, "LDA": 57.0, "HSE06": 60.9}, {"member": "n = 2 (Hf15Zr15Ce2O64)", "r²SCAN+rVV10": 52.0, "r²SCAN": 51.9, "PBEsol": 45.9, "LDA": 40.4, "HSE06": 47.6}, {"member": "n = 4 (Hf14Zr14Ce4O64)", "r²SCAN+rVV10": 40.6, "r²SCAN": 41.1, "PBEsol": 34.4, "LDA": 42.2, "HSE06": 37.1}], "agreement": {"margin": 2.0, "all methods": {"on_each_member's_sign": {"agree": 3, "disagree": 0}, "on_each_pair's_order": {"agree": 2, "disagree": 0, "too_close_to_tell": 1}}, "r²SCAN against r²SCAN+rVV10": {"on_each_member's_sign": {"agree": 3, "disagree": 0}, "on_each_pair's_order": {"agree": 3, "disagree": 0}, "mean_difference": -0.1, "mean_absolute_difference_as_percent_of_the_mean_size": 0.8, "mean_absolute_difference_in_changes_between_members_as_percent_of_their_mean_size": 4.7}, "PBEsol against r²SCAN+rVV10": {"on_each_member's_sign": {"agree": 3, "disagree": 0}, "on_each_pair's_order": {"agree": 3, "disagree": 0}, "mean_difference": -5.8, "mean_absolute_difference_as_percent_of_the_mean_size": 11.0, "mean_absolute_difference_in_changes_between_members_as_percent_of_their_mean_size": 4.3}, "LDA against r²SCAN+rVV10": {"on_each_member's_sign": {"agree": 3, "disagree": 0}, "on_each_pair's_order": {"agree": 2, "disagree": 0, "too_close_to_tell": 1}, "mean_difference": -6.43, "mean_absolute_difference_as_percent_of_the_mean_size": 14.2, "mean_absolute_difference_in_changes_between_members_as_percent_of_their_mean_size": 51.4}, "HSE06 against r²SCAN+rVV10": {"on_each_member's_sign": {"agree": 3, "disagree": 0}, "on_each_pair's_order": {"agree": 3, "disagree": 0}, "mean_difference": -4.43, "mean_absolute_difference_as_percent_of_the_mean_size": 8.4, "mean_absolute_difference_in_changes_between_members_as_percent_of_their_mean_size": 7.4}}}, {"quantity": "the barrier to uniform reversal across the cation planes, in meV per formula unit", "methods_and_checks": ["DFT, from structures that the learned potential PET-MAD proposed. Each semilocal functional has its own relaxations, and any other method is a single point on those of r²SCAN+rVV10. A film is a bulk cell, strained from its own composition's stress-free polar phase. A barrier is its top over the starting state, so it leaves out the larger climb from any lower structure on the way. Barriers have no measured values. The nearest checks against measurements follow, for r²SCAN+rVV10. The steepest slope of a uniform reversal's energy against its polarisation, on the route where it's least, against the coercive fields along c of (111) HfO2 films with Ce, Y or Zr: 7.7 times as large on 5 values (mark 50%). This missed our marks. Films switch by nuclei and moving walls."], "members": [{"member": "n = 0 (Hf16Zr16O64)", "note": "Its own record lists a doubt. In LDA the band across the cation planes settled on another way than in r²SCAN+rVV10, so its top (129.6 meV per formula unit) isn't counted as this route's barrier.", "r²SCAN+rVV10": 143.3, "r²SCAN": 152.4, "PBEsol": 148.5, "HSE06": 170.1}, {"member": "n = 2 (Hf15Zr15Ce2O64)", "r²SCAN+rVV10": 125.9, "r²SCAN": 137.3, "PBEsol": 127.5, "LDA": 126.6, "HSE06": 151.3}, {"member": "n = 4 (Hf14Zr14Ce4O64)", "note": "Its own record lists a doubt. In PBEsol the band across the cation planes settled on another way than in r²SCAN+rVV10, so its top (134.4 meV per formula unit) isn't counted as this route's barrier. In LDA the band across the cation planes settled on another way than in r²SCAN+rVV10, so its top (136.0 meV per formula unit) isn't counted as this route's barrier.", "r²SCAN+rVV10": 131.7, "r²SCAN": 142.5, "HSE06": 156.9}], "agreement": {"margin": 2.0, "all methods": {"on_each_member's_sign": {"agree": 3, "disagree": 0}, "on_each_pair's_order": {"agree": 3, "disagree": 0}}, "r²SCAN against r²SCAN+rVV10": {"on_each_member's_sign": {"agree": 3, "disagree": 0}, "on_each_pair's_order": {"agree": 3, "disagree": 0}, "mean_difference": 10.4, "mean_absolute_difference_as_percent_of_the_mean_size": 7.8, "mean_absolute_difference_in_changes_between_members_as_percent_of_their_mean_size": 13.2}, "HSE06 against r²SCAN+rVV10": {"on_each_member's_sign": {"agree": 3, "disagree": 0}, "on_each_pair's_order": {"agree": 3, "disagree": 0}, "mean_difference": 25.8, "mean_absolute_difference_as_percent_of_the_mean_size": 19.3, "mean_absolute_difference_in_changes_between_members_as_percent_of_their_mean_size": 9.2}, "PBEsol against r²SCAN+rVV10": {"on_each_member's_sign": {"agree": 2, "disagree": 0}, "on_each_pair's_order": {"agree": 1, "disagree": 0}, "mean_difference": 3.4, "mean_absolute_difference_as_percent_of_the_mean_size": 2.5, "mean_absolute_difference_in_changes_between_members_as_percent_of_their_mean_size": 20.7}}}, {"quantity": "the barrier on the lowest free path found, in meV per formula unit", "methods_and_checks": ["DFT, from structures that the learned potential PET-MAD proposed. Each semilocal functional has its own relaxations, and any other method is a single point on those of r²SCAN+rVV10. A film is a bulk cell, strained from its own composition's stress-free polar phase. A barrier is its top over the starting state, so it leaves out the larger climb from any lower structure on the way. On a free path the rows of atoms needn't reverse in step, so its barrier depends on the cell's size. The main method is r²SCAN+rVV10. The other methods have only the saddle that is highest in the main one. Barriers have no measured values. The nearest checks against measurements follow, for r²SCAN+rVV10. The steepest slope of a uniform reversal's energy against its polarisation, on the route where it's least, against the coercive fields along c of (111) HfO2 films with Ce, Y or Zr: 7.7 times as large on 5 values (mark 50%). This missed our marks. Films switch by nuclei and moving walls."], "members": [{"member": "n = 0 (Hf16Zr16O64)", "note": "Its own record lists a doubt. In PET-MAD the free path passes through a structure 44 meV per formula unit below both polar states. The barrier that is given counts from the start, and the climb out of that structure is larger.", "r²SCAN+rVV10": 30.4, "r²SCAN": 30.1, "PBEsol": 28.1, "LDA": 31.6, "HSE06": 33.0}, {"member": "n = 2 (Hf15Zr15Ce2O64)", "r²SCAN+rVV10": 34.3, "r²SCAN": 33.5, "PBEsol": 31.6, "LDA": 35.5, "HSE06": 36.7}, {"member": "n = 4 (Hf14Zr14Ce4O64)", "r²SCAN+rVV10": 33.2, "r²SCAN": 35.5, "PBEsol": 27.0, "LDA": 18.5, "HSE06": 31.8}], "agreement": {"margin": 2.0, "all methods": {"on_each_member's_sign": {"agree": 3, "disagree": 0}, "on_each_pair's_order": {"agree": 1, "disagree": 1, "too_close_to_tell": 1}}, "r²SCAN against r²SCAN+rVV10": {"on_each_member's_sign": {"agree": 3, "disagree": 0}, "on_each_pair's_order": {"agree": 2, "disagree": 0, "too_close_to_tell": 1}, "mean_difference": 0.4, "mean_absolute_difference_as_percent_of_the_mean_size": 3.5, "mean_absolute_difference_in_changes_between_members_as_percent_of_their_mean_size": 79.5}, "PBEsol against r²SCAN+rVV10": {"on_each_member's_sign": {"agree": 3, "disagree": 0}, "on_each_pair's_order": {"agree": 1, "disagree": 0, "too_close_to_tell": 2}, "mean_difference": -3.73, "mean_absolute_difference_as_percent_of_the_mean_size": 11.4, "mean_absolute_difference_in_changes_between_members_as_percent_of_their_mean_size": 100.0}, "LDA against r²SCAN+rVV10": {"on_each_member's_sign": {"agree": 3, "disagree": 0}, "on_each_pair's_order": {"agree": 1, "disagree": 1, "too_close_to_tell": 1}, "mean_difference": -4.1, "mean_absolute_difference_as_percent_of_the_mean_size": 17.5, "mean_absolute_difference_in_changes_between_members_as_percent_of_their_mean_size": 407.7}, "HSE06 against r²SCAN+rVV10": {"on_each_member's_sign": {"agree": 3, "disagree": 0}, "on_each_pair's_order": {"agree": 1, "disagree": 0, "too_close_to_tell": 2}, "mean_difference": 1.2, "mean_absolute_difference_as_percent_of_the_mean_size": 6.5, "mean_absolute_difference_in_changes_between_members_as_percent_of_their_mean_size": 102.6}}}, {"quantity": "the polarisation that reverses by the tetragonal structure, in μC/cm²", "methods_and_checks": ["DFT, from structures that the learned potential PET-MAD proposed. Each semilocal functional has its own relaxations, and any other method is a single point on those of r²SCAN+rVV10. A film is a bulk cell, strained from its own composition's stress-free polar phase. The nearest checks against measurements follow, for r²SCAN+rVV10. The polarisation by the tetragonal route, against spontaneous ones inferred from Y-doped HfO2 films: 12% off on 3 values (mark 20%). This met our marks. That polarisation, against √3 times the remanent one of (111) HfO2 films with Ce, Y or Zr: 2.1 times as large on 5 values (mark 20%); the changes are 46% off; 2 of 2 go the right way. This missed our marks. A remanent value counts only the part of a film that is polar and switches."], "members": [{"member": "n = 0 (Hf16Zr16O64)", "r²SCAN+rVV10": 60.5, "r²SCAN": 58.9, "PBEsol": 60.7, "LDA": 62.1}, {"member": "n = 2 (Hf15Zr15Ce2O64)", "r²SCAN+rVV10": 57.4, "r²SCAN": 55.8, "PBEsol": 57.4, "LDA": 58.4}, {"member": "n = 4 (Hf14Zr14Ce4O64)", "r²SCAN+rVV10": 53.6, "r²SCAN": 52.2, "PBEsol": 53.3, "LDA": 53.8}], "agreement": {"margin": 0.3, "all methods": {"on_each_member's_sign": {"agree": 3, "disagree": 0}, "on_each_pair's_order": {"agree": 3, "disagree": 0}}, "r²SCAN against r²SCAN+rVV10": {"on_each_member's_sign": {"agree": 3, "disagree": 0}, "on_each_pair's_order": {"agree": 3, "disagree": 0}, "mean_difference": -1.53, "mean_absolute_difference_as_percent_of_the_mean_size": 2.7, "mean_absolute_difference_in_changes_between_members_as_percent_of_their_mean_size": 2.9}, "PBEsol against r²SCAN+rVV10": {"on_each_member's_sign": {"agree": 3, "disagree": 0}, "on_each_pair's_order": {"agree": 3, "disagree": 0}, "mean_difference": -0.0333, "mean_absolute_difference_as_percent_of_the_mean_size": 0.3, "mean_absolute_difference_in_changes_between_members_as_percent_of_their_mean_size": 7.2}, "LDA against r²SCAN+rVV10": {"on_each_member's_sign": {"agree": 3, "disagree": 0}, "on_each_pair's_order": {"agree": 3, "disagree": 0}, "mean_difference": 0.933, "mean_absolute_difference_as_percent_of_the_mean_size": 1.6, "mean_absolute_difference_in_changes_between_members_as_percent_of_their_mean_size": 20.3}}}, {"quantity": "the polarisation that reverses across the cation planes, in μC/cm²", "methods_and_checks": ["DFT, from structures that the learned potential PET-MAD proposed. Each semilocal functional has its own relaxations, and any other method is a single point on those of r²SCAN+rVV10. A film is a bulk cell, strained from its own composition's stress-free polar phase. The nearest checks against measurements follow, for r²SCAN+rVV10. The polarisation by the tetragonal route, against spontaneous ones inferred from Y-doped HfO2 films: 12% off on 3 values (mark 20%). This met our marks. That polarisation, against √3 times the remanent one of (111) HfO2 films with Ce, Y or Zr: 2.1 times as large on 5 values (mark 20%); the changes are 46% off; 2 of 2 go the right way. This missed our marks. A remanent value counts only the part of a film that is polar and switches."], "members": [{"member": "n = 0 (Hf16Zr16O64)", "r²SCAN+rVV10": 65.6, "r²SCAN": 66.6, "PBEsol": 65.7, "LDA": 66.3}, {"member": "n = 2 (Hf15Zr15Ce2O64)", "r²SCAN+rVV10": 67.5, "r²SCAN": 68.4, "PBEsol": 67.9, "LDA": 68.9}, {"member": "n = 4 (Hf14Zr14Ce4O64)", "r²SCAN+rVV10": 70.6, "r²SCAN": 71.3, "PBEsol": 71.2, "LDA": 72.7}], "agreement": {"margin": 0.3, "all methods": {"on_each_member's_sign": {"agree": 3, "disagree": 0}, "on_each_pair's_order": {"agree": 3, "disagree": 0}}, "r²SCAN against r²SCAN+rVV10": {"on_each_member's_sign": {"agree": 3, "disagree": 0}, "on_each_pair's_order": {"agree": 3, "disagree": 0}, "mean_difference": 0.867, "mean_absolute_difference_as_percent_of_the_mean_size": 1.3, "mean_absolute_difference_in_changes_between_members_as_percent_of_their_mean_size": 6.0}, "PBEsol against r²SCAN+rVV10": {"on_each_member's_sign": {"agree": 3, "disagree": 0}, "on_each_pair's_order": {"agree": 3, "disagree": 0}, "mean_difference": 0.367, "mean_absolute_difference_as_percent_of_the_mean_size": 0.5, "mean_absolute_difference_in_changes_between_members_as_percent_of_their_mean_size": 10.0}, "LDA against r²SCAN+rVV10": {"on_each_member's_sign": {"agree": 3, "disagree": 0}, "on_each_pair's_order": {"agree": 3, "disagree": 0}, "mean_difference": 1.4, "mean_absolute_difference_as_percent_of_the_mean_size": 2.1, "mean_absolute_difference_in_changes_between_members_as_percent_of_their_mean_size": 28.0}}}]}